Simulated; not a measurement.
{"formula": "Ba2SmInS5", "space_group": "Cmc2_1", "property": "orbital make-up of the electronic states", "method": {"name": "r²SCAN+rVV10, with Löwdin's projections of the states", "program": "our DFT code", "known_error": "In our tests on 61 crystals, our DFT code and VASP agreed within 0.05 eV on a centre and 1 point on a share nine times in ten, but another choice of orbitals often changes a share by 10 to 60% of itself, and typically moves a centre by 0.1 eV, or by 0.3 for an early metal's d and 0.7 for a metal's p."}, "notes": ["Our DFT code projects the states on free atoms' orbitals, made orthogonal by Löwdin's method, and our own script averages over energy, so counts and shares are approximate.", "A shell's centre is the mean energy of the middle 80% of its filled states, over all its element's atoms, and its marks are the means around their 10% and 90% points. Its count includes its share of the bonds, so a formally empty shell has one too.", "Energies are from the valence-band top, and states are counted down to −17 eV. A shell may have gaps between its marks, so its centre is a mean and needn't be a level. Weight in a distant band can pull a mark far out, and the centre too.", "The shares of the highest filled and the lowest empty state are means over any states that are degenerate with them. Those within 0.3 eV can differ, since a flatter band nearby can outweigh that state.", "The rest of the states lies in shells that aren't named, such as most elements' outer s, or in no orbital, as between the atoms. Most metals' empty p shells aren't projected on, so their neighbours' counts and shares take in part of that weight.", "The empty d shell of Ba is projected on for the shares, and not for the counts.", "The d shells of Ba and Sm are wide enough to take in part of the neighbours' states, so their weight in the filled states can be too high.", "These states are calculated without spin–orbit coupling, which would split Ba 5p and In 5p.", "The remaining notes are on the crystal's structure and ground state.", "Sm is calculated as trivalent, with its 4f electrons held in the core, so their moment and levels are left out. Its PAW file is pslibrary's, regenerated with an added f projector that was set by agreement with VASP.", "Sm's empty 4f level may really lie below the conduction band, and narrow the gap.", "The gap in r²SCAN+rVV10 is usually too narrow, unless a real 4f level lies inside it."], "values": {"filled_shells": {"Ba 5p": {"electrons_per_atom": 6.0, "centre_eV": -11.62, "lower_mark_eV": -12.4, "upper_mark_eV": -10.4}, "Sm 5d": {"electrons_per_atom": 1.8, "centre_eV": null, "lower_mark_eV": null, "upper_mark_eV": -0.8}, "In 5s": {"electrons_per_atom": 0.9, "centre_eV": -6.04, "lower_mark_eV": -12.4, "upper_mark_eV": -3.8}, "In 5p": {"electrons_per_atom": 1.6, "centre_eV": null, "lower_mark_eV": null, "upper_mark_eV": -1.7}, "S 3p": {"electrons_per_atom": 5.0, "centre_eV": -1.44, "lower_mark_eV": -3.2, "upper_mark_eV": -0.5}}, "shares_within_0.3_eV_of_the_valence_band_top_percent": {"S 3p": 92, "Ba 5d": 3, "Sm 5d": 2, "the rest": 3}, "shares_within_0.3_eV_of_the_conduction_band_bottom_percent": {"In 5s": 37, "S 3p": 22, "In 5p": 9, "Ba 5d": 8, "Sm 5d": 6, "the rest": 18}, "shares_of_the_highest_filled_state_percent": {"S 3p": 95, "Ba 5d": 2, "Sm 5d": 1, "In 5p": 1, "the rest": 2}, "shares_of_the_lowest_empty_state_percent": {"In 5s": 40, "S 3p": 19, "In 5p": 9, "Ba 5d": 7, "Sm 5d": 2, "the rest": 23}}, "structure": {"cell": {"a": 4.158, "b": 18.07, "c": 12.89}, "sites": [["Ba", "4a", 0, 0.114, 0], ["Ba", "4a", 0, 0.1329, 0.3706], ["Sm", "4a", 0, 0.2125, 0.6655], ["In", "4a", 0, 0.4528, 0.2414], ["S", "4a", 0, 0.0488, 0.6337], ["S", "4a", 0, 0.2891, 0.0241], ["S", "4a", 0, 0.3172, 0.3121], ["S", "4a", 0, 0.3605, 0.6825], ["S", "4a", 0, 0.4942, 0.9125]], "relaxed_in": "r²SCAN+rVV10", "starting_structure": "a calculated one from the Alexandria database"}, "ground_state": {"method": "r²SCAN+rVV10", "program": "our DFT code", "energy_above_hull_meV_per_atom": 7, "magnetic_order_without_4f_moments": "none"}, "notes_on_the_results": {"notes": ["Part of Sm 5d lies far down, among the s bands, which pull its lower mark down to −11.1 eV, and can pull its centre too, which comes out at −2.79 eV, so neither is given as a value.", "Part of In 5p lies far down, among the s bands, which pull its lower mark down to −12.2 eV, and can pull its centre too, which comes out at −5.45 eV, so neither is given as a value.", "The highest energy at which Ba 5p holds most of the states is −11.35 eV, with no empty range between that and the next filled states."]}, "run_times": {"this_property": ["Our DFT code, r²SCAN+rVV10 single point with density of states, 2 runs (18 atoms, 108 k-points, 980-point k-mesh for the density of states): 88 to 89 s each on 16 vCPUs (AMD EPYC).", "Of these, the runs added for the analysis of the shells (methods run: r²SCAN+rVV10) used 23 vCPU-minutes.", "Of these, the runs added for the analysis of the band edges (methods run: r²SCAN+rVV10) used 24 vCPU-minutes.", "A calculation may also rest on runs that weren't added for it."]}}